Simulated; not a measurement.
{"formula": "Ca3Ge2As4", "space_group": "P2_1/c", "property": "point defect", "of": {"defect": "C on As's site", "site": ["As", "4e", 0.03, 0.6862, 0.2238]}, "method": {"name": "HSE06 supercell at one k-point, with the atoms held where r²SCAN left them after a search in PBEsol, and corrected for its size", "program": "VASP 6.6.1, with our DFT code for the band gap and the permittivities, and pydefect 0.10.1 for the correction"}, "notes": ["Only the nearest neighbours are listed, so longer bonds may be left out.", "A shallow level's depth isn't the hybrid's own, since the model takes its mass and permittivity from the study in r²SCAN."], "structure": {"cell": {"a": 7.311, "b": 17.932, "c": 7.271, "beta": 111.66}, "sites": [["Ca", "4e", 0.2176, 0.1833, 0.0127], ["Ca", "4e", 0.2556, 0.0583, 0.5115], ["Ca", "4e", 0.2627, 0.5616, 0.5022], ["Ge", "4e", 0.2096, 0.6271, 0.0311], ["Ge", "4e", 0.3185, 0.7409, 0.9205], ["As", "4e", 0.0027, 0.5595, 0.7453], ["As", "4e", 0.03, 0.6862, 0.2238], ["As", "4e", 0.4857, 0.1954, 0.7684], ["As", "4e", 0.4946, 0.0659, 0.2526]], "relaxed_in": "r²SCAN", "starting_structure": "a measured one from the Crystallography Open Database"}, "values": {"host_band_gap_eV": 1.22, "stable_charges": [0, -1], "transition_levels": [{"charges": "0/-1", "above_valence_band_eV": 0.03, "below_conduction_band_eV": 1.19, "kind": "shallow acceptor"}]}, "ground_state": {"method": "r²SCAN", "program": "our DFT code", "energy_above_hull_meV_per_atom": 0, "magnetic_order": "none"}, "notes_on_the_results": {"notes": ["Charges from +1 to −1 were calculated, in a supercell of 108 atoms whose images lie 12.1 Å apart. There, at one mean-value k-point, away from Γ, VASP relaxed twelve defect structures with PBEsol, and then, with r²SCAN, the best at each charge that the defect held. A relaxation stops, often at its first step in the second functional, once it is predicted to gain under 4 meV more in the first or 8 meV in the second, and that gain is counted. One that runs out of steps may have up to 50 meV left. The size correction (after Kumagai and Oba) uses a static permittivity of 16.3 to 17.7 by axis. Of three sites it is on the one that is lowest at a charge of −1, by 0.07 and 0.65 eV in PBEsol. Its other charges were started only there, and on another site its levels may differ. Of the four sites that As has, only three were calculated.", "VASP then ran HSE06 on two of the defect's structures and on the perfect cell, with the atoms held. Those are the states that were stable in r²SCAN or might become so, and the hybrid hasn't tested any other charge. The valence-band top is the perfect cell's highest level, moved by r²SCAN's step from its k-point to the true top, and the gap of 1.2 eV is HSE06's by our DFT code.", "As the Fermi level rises through the gap, the defect's charge goes from 0 to −1. (0/−1) is shallow: no deeper state of its hole was found, and a hydrogen-like model with a calculated band mass of 0.57 free-electron masses binds it by roughly 0.027 eV. No positive state was found to be stable in the gap.", "Counting from the valence-band top, the study from r²SCAN's energies, in the same gap, has (0/−1) shallow, about 0.027 eV from the valence-band top by a hydrogen-like model.", "At a charge of −1, it has 2 Ge at 2.00 Å, where As had 2 Ge at 2.44 to 2.48 Å.", "The remaining notes are on the crystal's structure and ground state.", "At its size, the gap in r²SCAN is typically 20 to 40% too narrow, by our tests, and can be under half the real one."], "on_the_method": {"known_error": "Only two deep acceptors' levels were checked, which were 0.06 and 0.13 eV deeper than measured."}}, "run_times": {"this_property": ["Our DFT code, r²SCAN single point (36 atoms, 12 k-points): 30 s on 4 vCPUs (AMD EPYC).", "Our DFT code, HSE06 single point with band energies (36 atoms, 10 k-points, bands at 2 k-points): 5.3 min on 32 vCPUs (Intel Xeon).", "Our DFT code, r²SCAN single point with band energies (36 atoms, 24 k-points, bands at 4 k-points): 18 s on 16 vCPUs (AMD EPYC).", "Our DFT code, r²SCAN DFPT Γ-point phonons, permittivity and Born charges with their ground state (36 atoms, 24 k-points, 50-point k-mesh for the density and further k-points of its own for the field's response): 17 min on 16 vCPUs (Intel Xeon).", "pydefect, finite-size charge corrections, 14 runs: 2 to 4 s each on 4 vCPUs, summing to 42 s.", "Its runs, timed or not, include those on the perfect crystal, and the semilocal search for the defect's structures."]}}